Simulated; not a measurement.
{"formula": "Nd2ZrSe5", "space_group": "Pnma", "property": "relaxed structure and formation energy", "method": {"name": "r²SCAN", "program": "our DFT code", "known_error": "On compounds of trivalent lanthanides with 4f in the core in our tests, it missed measured volumes by 1.5% and five formation enthalpies by 0.1 eV per atom on average. Its competing phases and elements may have used any of our builds. Put on one zero, their energies agreed within 0.13 meV per atom in nine of ten, but about one magnetic run in fifty ended in another state."}, "notes": ["A learned potential took the relaxation's first steps, and DFT finished it. No distortion of lower symmetry was looked for, except any that an order of spins or orbitals brings, so the crystal may be unstable against one.", "The hull is built from a list of measured and predicted phases of these elements, in the same method. Most of those were relaxed by a learned potential and then loosely by DFT, which in a few left the potential's cell as it was.", "A label such as Se1 counts that element's sites, in the structure's order.", "Our list of phases has no other structure of this formula, so none was compared.", "Nd is calculated as trivalent, with its 4f electrons held in the core, so their moment and levels are left out. Its PAW file is pslibrary's, regenerated with an added f projector that was set by agreement with VASP.", "Holding 4f in the core leaves false steps in formation energy from one lanthanide to the next. The energy above the hull mostly cancels these steps. A frozen 4f shell overstates the lanthanides' contraction. In our r²SCAN tests against measured cells, insulators' volumes were typically 2% too large with Pr or Nd and 1 to 2% too small with Dy to Tm, against 0.5% too large with Y, La or Lu."], "values": {"formation_energy_eV_per_atom": -1.983, "energy_above_hull_meV_per_atom": 0, "band_gap_eV": 1.05, "gap_is_direct": true, "least_direct_gap_eV": 1.05, "density_g_per_cm3": 6.52, "volume_Å3_per_atom": 24.65, "magnetic_order_without_4f_moments": "none", "dimensions_of_bonding": 3, "is_polar": false, "nearest_neighbours_Å": {"Zr–Se": 2.67, "Nd–Se": 3.02}, "neighbours": {"Nd": "8 Se at 3.02 to 3.18 Å [1 more Se at 4.05 Å]", "Zr": "7 Se at 2.67 to 2.85 Å", "Se1": "1 Zr at 2.74 Å and 4 Nd (2 at 3.02 and 2 at 3.05 Å)", "Se2": "1 Zr at 2.83 Å and 4 Nd (2 at 3.07 and 2 at 3.18 Å)", "Se3": "1 Zr at 2.85 Å and 4 Nd (2 at 3.04 and 2 at 3.06 Å)", "Se4": "2 Zr at 2.67 and 2.83 Å and 2 Nd at 3.06 and 3.07 Å"}, "lowest_mixture_of_other_formulas": [{"formula": "Nd2Se3", "space_group": "Pnma", "share_of_atoms": 0.625, "formation_energy_eV_per_atom": -2.213, "structure_is_by_analogy": true}, {"formula": "ZrSe2", "space_group": "P-3m1", "share_of_atoms": 0.375, "formation_energy_eV_per_atom": -1.577, "structure_is_from": "the Materials Project"}], "energy_above_that_mixture_meV_per_atom": -9}, "structure": {"cell": {"a": 12.259, "b": 8.311, "c": 7.743}, "sites": [["Nd", "8d", 0.1777, 0.0028, 0.0303], ["Zr", "4c", 0.4931, 0.25, 0.0775], ["Se", "4c", 0.2066, 0.25, 0.3176], ["Se", "4c", 0.3183, 0.25, 0.8382], ["Se", "4c", 0.4957, 0.25, 0.4455], ["Se", "8d", 0.0882, 0.0367, 0.6633]], "relaxed_in": "r²SCAN", "before_relaxation": {"source": "a calculated one from the Materials Project", "space_group": "Pnma", "cell": {"a": 12.255, "b": 8.317, "c": 7.738}, "sites": [["Nd", "8d", 0.1774, 0.0023, 0.0314], ["Zr", "4c", 0.4931, 0.25, 0.0771], ["Se", "4c", 0.2067, 0.25, 0.3187], ["Se", "4c", 0.318, 0.25, 0.8386], ["Se", "4c", 0.4959, 0.25, 0.4456], ["Se", "8d", 0.0882, 0.0363, 0.6637]]}}, "notes_on_the_results": {"notes": ["Through its 8 Se, Nd shares faces with 4 Nd, edges with 1 Nd and 4 Zr, and corners with 6 Nd and 2 Zr. Through its 7 Se, Zr shares edges with 8 Nd and 2 Zr, and corners with 4 Nd.", "The formation energy is relative to double hcp Nd, ω-Zr (lower in r²SCAN than its usual form) and trigonal Se.", "The relaxed crystal is itself among the listed phases, one from the Materials Project, and the Materials Project or the COD lists a sample in its space group.", "No moments survive from a start with parallel spins.", "The band gap is direct, at Γ.", "At its size, the gap in r²SCAN is typically 20 to 40% too narrow, by our tests, and can be under half the real one."]}, "run_times": {"relaxation_and_ground_state": ["The learned potential PET-OMat, first guess at the structure, which DFT may not use (32 atoms): 8 s on 4 vCPUs (Intel Xeon).", "Our DFT code, r²SCAN single point, 2 runs (32 atoms): 13 s (18 k-points, spin-polarised) and 24 s (75 k-points) on 16 vCPUs.", "Our DFT code, r²SCAN relaxation (32 atoms, 18 k-points, 6 steps): 12 s on 16 vCPUs (AMD EPYC).", "Our DFT code, r²SCAN single point with band energies, 2 runs (32 atoms, 18 k-points): 7 s (bands at 4 k-points) and 17 s (bands at 44 k-points) on 16 vCPUs (AMD EPYC).", "Together these used 20 vCPU-minutes."]}}